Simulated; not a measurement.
{"formula": "PbSe", "space_group": "Fm-3m", "property": "relaxed structure and ground state", "method": {"name": "rev-vdW-DF2", "program": "VASP 6.6.1", "in_general": "The crystal is relaxed with density functional theory in VASP, a plane-wave PAW code, using rev-vdW-DF2, a nonlocal van der Waals functional, with spin. DFT starts from a learned potential's guess (PET-MAD or PET-OMat) where that lies near the starting structure, and from the starting structure too where the guess goes far. A few collinear magnetic orders are tried wherever a moment survives, and the relaxation keeps the starting symmetry unless such an order lowers it. All this is at 0 K, for perfectly ordered crystals, without zero-point energy, spin–orbit coupling or a Hubbard U. VASP gives the energies, forces and stresses, and our own optimiser moves the atoms and the cell, with the stress corrected for the finite cutoff.", "caveats": ["Spin–orbit coupling, which is left out, may narrow or close this gap. In our tests on 186 insulators with lead, pooled over methods from PBE and r²SCAN to hybrids and G₀W₀, it took 0.3 eV off the gap in the median, and up to 1.4."]}, "values": {"volume_Å3_per_atom": 29.29, "density_g_per_cm3": 8.11, "formation_energy_eV_per_atom": -0.564, "band_gap_eV": 0.33, "least_direct_gap_eV": 0.33, "magnetic_order": "none"}, "structure": {"cell": {"a": 6.165}, "sites": [["Pb", "4a", 0, 0, 0], ["Se", "4b", 0.5, 0.5, 0.5]], "relaxed_in": "rev-vdW-DF2", "starting_structure": "a measured one from the Crystallography Open Database", "before_relaxation": {"space_group": "Fm-3m", "cell": {"a": 6.121}, "sites": [["Pb", "4a", 0, 0, 0], ["Se", "4b", 0.5, 0.5, 0.5]]}}, "measured": ["Measured at 298 K: a = 6.121 Å (Noda et al., Acta Crystallographica C, 1987; COD 9011360). The relaxed volume is 2.2% larger."], "notes_on_the_results": {"notes": ["Relaxed PbSe: space group Fm-3m, 2 atoms in the primitive cell, 29.29 Å³ per atom, 8.11 g/cm³", "Neighbours: Pb has 6 Se at 3.08 Å [PbSe₆ octahedron]. Se has 6 Pb at 3.08 Å.", "Formation energy: −0.564 eV per atom, from fcc Pb (space group Fm-3m) and trigonal Se (space group P3_121).", "Magnetism: no moments survive from a start with parallel spins.", "Band gap (rev-vdW-DF2): 0.33 eV, direct, at L. Spin–orbit coupling, which is left out, may narrow or close this gap. In our tests on 186 insulators with lead, pooled over methods from PBE and r²SCAN to hybrids and G₀W₀, it took 0.3 eV off the gap in the median, and up to 1.4."]}, "run_times": {"this_calculation": ["VASP, rev-vdW-DF2 single point, 2 runs (2 atoms): 14 s (5×5×5 k-mesh, spin-polarised, light settings) and 32 s (7×7×7 k-mesh) on 16 vCPUs (AMD EPYC).", "The learned potential PET-OMat, finite-difference Hessian to precondition DFT's relaxation (2 atoms): 9 s on 4 vCPUs (AMD EPYC).", "VASP, rev-vdW-DF2 relaxation (2 atoms, 5×5×5 k-mesh, 3 steps): 49 s on 16 vCPUs (AMD EPYC).", "VASP, rev-vdW-DF2 single point with band energies (2 atoms, 7×7×7 k-mesh, bands at 79 k-points): 26 s on 16 vCPUs (AMD EPYC).", "Together these used 33 vCPU-minutes."]}}